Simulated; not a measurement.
{"film": "amorphous In–Ga–Zn oxide (In:Ga:Zn = 2:3:1)", "defect": "an oxygen vacancy", "method": "Plane-wave PAW DFT in VASP 6.6.1, with the potentials In_d, Ga_d_GW, Zn, O and H, at 450 eV, in a periodic amorphous cell of about 72 metal atoms, made self-consistent at the one k-point (¼, ¼, ¼). Each run begins with a rough one in PBEsol, which in a charged cell gives a BRMIX warning, as it starts from neutral atoms. Every run is a single point at a structure that r²SCAN relaxed in our DFT code, in a cell that a learned potential had quenched. A defect's structure is a minimum from a search about one site. It needn't be the lowest there, nor its charge the stable one. The cell has one defect for about 100 O, and a uniform background cancels any charge. Its O are matched to the perfect film's by the least movement, which also names any vacant site, and a distance from the defect is from the nearest of that site and its H. The O K edge is the absorption of X-rays by one O's 1s electron, in the dipole approximation, as the mean of three polarisations. The cell is made self-consistent, without spin, with a whole 1s electron or half of one taken from that O and from the cell, in the meta-GGA r²SCAN or LAK. With that density held, the empty levels are found at four special k-points. A line's energy is its level, plus the cost in total energy of the whole hole in the same functional, plus one constant for each method, which puts crystalline ZnO's highest peak at 537.6 eV, the median of seven published spectra, which span 1.1 eV. Lines are Gaussians, 1 eV wide at half height, and there are no vibrations or excitations of a second electron. Everything is for 528 to 548 eV. The edge is where the cross-section first reaches 0.25 Mb, the mean energy is weighted by it, and a peak is a maximum that stands out by 3% of the highest. An initial-state shift is the depth of r²SCAN's 1s level with no hole, less the mean in the perfect cell. For that, the levels of the half of the atoms that lie furthest from the defect are aligned with the perfect cell's. The O is the hydroxyl's, or at a vacancy the one within 4 Å whose level the vacancy changes most, up or down. It's compared with the O at the same site of the perfect film. A film's spectrum would be the mean over all its O. The initial-state shifts aren't corrected for the charged defect's periodic images or background. In, Ga and Zn count as bonded to O within 2.65, 2.35 and 2.5 Å, and to H within 2.45, 2.2 and 2.25, and H to O within 1.3.", "film's_making": "The film is modelled by 8 cubic, periodic and stoichiometric cells of 174 atoms, with no surface and no hydrogen of their own. A learned potential cooled each from a melt, at 10 K/ps from 1,900 to 700 K, at no pressure. r²SCAN relaxed the cells to zero pressure, though a cube keeps a shear stress of about 1 GPa, and aged them: it put a vacancy (neutral, and +2) or a proton at each O, or a hydride beside each metal atom, relaxed, undid that and relaxed again, and kept any form that was over 0.04 eV lower with no O–O or metal–metal bond. A wider search can still find lower ones. A sputtered or ALD film isn't made so, and its structure may differ.", "known_errors": "At three sites in r²SCAN with a whole hole, a 3×3×3 mesh in place of the four k-points changed the cross-section by 1% on average, and moved the edge and peaks by at most 0.1 eV, though a faint peak can come or go. No larger cell was tried, and no second code has repeated a spectrum.", "lab_check": "Six measured peaks of crystalline β-Ga₂O₃, In₂O₃ and Mg(OH)₂ were compared with our nearest ones. On the scale that we had fixed beforehand, from the highest peaks of ZnO and MgO, r²SCAN's with a whole hole were 1.0 eV off on average, or 30% of the peaks' spacing, which misses our bar of 15%. That matched different peaks of MgO, so after seeing the spectra we set the scale here on ZnO alone. On it the miss is 0.5 eV (15%) with a whole hole in either functional, which is no fresh test. Half a hole does as well on the oxides, but gives no separate first peak in the hydroxide. The heights weren't checked, and we found no measured spectrum of a film like these or of a defect.", "series": "O K edges: oxygen vacancies in amorphous In–Ga–Zn oxide (In:Ga:Zn = 2:3:1)", "cell": {"name": "cell 6, site 116", "atoms_with_no_defect": "In24 Ga36 Zn12 O102", "side_Å": 13.13, "film's_density_g/cm³": 5.81}, "charge": "+2", "metals_about_the_vacant_site_in_the_perfect_film": "Ga2Zn", "atoms_within_4_Å_of_the_defect_or_described_below,_by_their_numbers_in_this_cell,_xyz_in_Å": "the vacant site: 0.00 0.00 0.00; Ga 43: -0.81 -1.46 0.20; O 154: 0.20 -1.24 -1.31; O 90: -0.28 1.78 -1.31; Ga 52: 0.64 0.30 -2.15; Zn 63: -0.40 2.40 0.50; O 77: -2.46 -0.62 0.51; O 167: -0.04 -2.09 1.74; O 95: 0.68 2.23 2.14; O 102: 2.44 0.80 -1.90; O 126: 2.71 -1.74 0.38; O 87: -2.12 2.03 1.51; Ga 30: 1.80 -2.24 1.85; O 166: -1.76 -2.99 -0.26; Zn 67: -0.96 1.66 3.18; O 98: 3.28 0.70 1.61; Ga 48: -3.44 0.70 1.31; O 156: -2.93 -1.16 -2.19; In 18: 1.94 0.93 3.22; Zn 62: 2.24 2.66 -1.78; Ga 41: -3.39 -1.91 -0.59", "about_this_form": ["The film doesn't go back once this defect is undone, so its changes include a lasting rearrangement."], "O": "atom 126", "is": "the most changed O within 4 Å", "neighbours_(and_how_many_O_each_metal_has)": "Ga at 1.80 Å (4 O), In at 2.09 Å (5 O), In at 2.15 Å (5 O)", "from_the_defect_Å": 3.24, "in_the_perfect_film": "Ga at 1.84 Å (4 O), Ga at 1.97 Å (4 O), In at 2.20 Å (5 O), In at 2.29 Å (6 O)", "moved_from_there_Å": 0.16, "initial-state_shift_in_r²SCAN_eV": 0.12, "of_which_the_change_from_the_perfect_film_eV": -0.64, "absorption_in_the_perfect_film": {"cross-section_in_Mb_at_every_0.5_eV_from_528_eV": {"r²SCAN, whole hole": "0.00 0.00 0.00 0.00 0.00 0.00 0.00 0.02 0.05 0.15 0.39 0.79 1.18 1.25 0.99 0.82 0.91 1.10 1.18 1.10 0.87 0.59 0.45 0.40 0.41 0.42 0.38 0.36 0.38 0.40 0.41 0.39 0.36 0.33 0.33 0.35 0.36 0.33 0.31 0.31 0.33", "r²SCAN, half a hole": "0.00 0.00 0.00 0.00 0.00 0.00 0.01 0.03 0.08 0.18 0.35 0.62 0.92 1.06 0.97 0.87 0.92 1.11 1.44 1.58 1.32 0.93 0.68 0.57 0.55 0.53 0.47 0.45 0.48 0.51 0.50 0.46 0.43 0.40 0.39 0.41 0.39 0.36 0.34 0.35 0.39", "LAK, whole hole": "0.00 0.00 0.00 0.00 0.00 0.00 0.00 0.02 0.07 0.16 0.40 0.77 1.13 1.18 0.93 0.82 1.01 1.17 1.09 0.94 0.76 0.57 0.44 0.40 0.39 0.40 0.38 0.36 0.36 0.37 0.40 0.39 0.36 0.34 0.33 0.35 0.35 0.32 0.30 0.30 0.32"}, "peaks_in_eV_(and_Mb)": {"r²SCAN, whole hole": "534.3 (1.27), 537.0 (1.18), 542.9 (0.41)", "r²SCAN, half a hole": "534.5 (1.06), 537.4 (1.59), 542.6 (0.52)", "LAK, whole hole": "534.3 (1.21), 536.5 (1.17), 543.1 (0.40)"}, "edge_eV": {"r²SCAN, whole hole": 532.77, "r²SCAN, half a hole": 532.74, "LAK, whole hole": 532.72}, "mean_energy_eV": {"r²SCAN, whole hole": 538.53, "r²SCAN, half a hole": 538.85, "LAK, whole hole": 538.51}}, "absorption_with_the_defect": {"cross-section_in_Mb_at_every_0.5_eV_from_528_eV": {"r²SCAN, whole hole": "0.00 0.00 0.00 0.00 0.00 0.01 0.05 0.15 0.41 0.77 0.97 0.99 0.91 0.72 0.57 0.63 0.74 0.75 0.78 0.72 0.63 0.58 0.50 0.55 0.64 0.58 0.45 0.39 0.39 0.42 0.42 0.39 0.38 0.37 0.35 0.34 0.35 0.35 0.37 0.38 0.39", "r²SCAN, half a hole": "0.00 0.00 0.00 0.00 0.01 0.03 0.08 0.20 0.40 0.64 0.85 0.92 0.95 0.83 0.67 0.70 0.83 0.92 0.99 0.92 0.82 0.68 0.64 0.75 0.79 0.68 0.55 0.50 0.52 0.54 0.50 0.48 0.46 0.43 0.39 0.38 0.39 0.40 0.42 0.44 0.47", "LAK, whole hole": "0.00 0.00 0.00 0.00 0.00 0.02 0.06 0.19 0.49 0.80 0.93 0.92 0.85 0.68 0.57 0.66 0.74 0.70 0.72 0.69 0.63 0.58 0.49 0.53 0.62 0.56 0.45 0.38 0.37 0.40 0.41 0.38 0.36 0.35 0.34 0.34 0.34 0.34 0.36 0.37 0.39"}, "peaks_in_eV_(and_Mb)": {"r²SCAN, whole hole": "533.3 (1.00), 537.1 (0.78), 540.0 (0.64), 542.8 (0.43)", "r²SCAN, half a hole": "533.9 (0.95), 537.0 (0.99), 539.8 (0.80), 542.4 (0.54)", "LAK, whole hole": "533.2 (0.94), 536.0 (0.74), 540.0 (0.62), 542.8 (0.42)"}, "edge_eV": {"r²SCAN, whole hole": 531.74, "r²SCAN, half a hole": 531.64, "LAK, whole hole": 531.64}, "mean_energy_eV": {"r²SCAN, whole hole": 538.47, "r²SCAN, half a hole": 538.72, "LAK, whole hole": 538.43}}, "change_from_the_perfect_film_eV": {"edge": {"r²SCAN, whole hole": -1.03, "r²SCAN, half a hole": -1.1, "LAK, whole hole": -1.09}, "mean energy": {"r²SCAN, whole hole": -0.05, "r²SCAN, half a hole": -0.13, "LAK, whole hole": -0.09}}, "run_times": ["r²SCAN ground state, with core levels and field gradients, in VASP, 2 runs (173 to 174 atoms): 623 to 814 s each on 16 vCPUs (AMD EPYC, Intel Xeon).", "r²SCAN single point with a core hole, and its absorption at that density, in VASP, 2 runs (173 to 174 atoms): 2,513 to 2,735 s each on 16 vCPUs (AMD EPYC, Intel Xeon).", "r²SCAN single point with half a core hole, and its absorption at that density, in VASP, 2 runs (173 to 174 atoms): 2,381 to 4,420 s each on 16 vCPUs (AMD EPYC).", "LAK single point with a core hole, and its absorption at that density, in VASP, 2 runs (173 to 174 atoms): 3,428 to 4,494 s each on 16 vCPUs (AMD EPYC, Intel Xeon).", "LAK ground state, with core levels and field gradients, in VASP, 2 runs (173 to 174 atoms): 890 to 1,149 s each on 16 vCPUs (Intel Xeon)."]}